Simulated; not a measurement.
{"formula": "CaLaFeWO6", "space_group": "P1", "property": "band gap and magnetic moments under pressure", "method": {"name": "r²SCAN+U (U = 2.5 eV on Fe and 3 eV on W), from cells of slightly less and more volume with the shape and atoms relaxed, at 0 K", "program": "dft", "known_error": "In our tests of r²SCAN on nine mostly stiff crystals without moments, the gap's dE/d ln V was on average 1.0 eV from the measured one and its dE/dP 7 meV per GPa, though a soft crystal's error per GPa can be many times that, and those tests say nothing of a magnet's slopes."}, "notes": ["The slopes leave out spin–orbit coupling, which can change them.", "The remaining notes are on the crystal's structure and ground state.", "The gap in r²SCAN+U may be too narrow, but a U on Mo or W can also open a gap in a crystal that is really a metal.", "The magnetic orders were compared without spin–orbit coupling, which is strong on W, and can change which is lowest.", "r²SCAN+U can choose the wrong magnetic order, or give one to a crystal that really has none."], "caution": "The crystal's structure or ground state is in some doubt; see the notes after the results.", "values": {"gap_slope_with_pressure_meV_per_GPa": -10.9, "gap_slope_with_log_volume_eV": 1.64, "least_direct_gap_slope_with_log_volume_eV": 2.24, "log_moment_slope_with_log_volume": 0.13, "hydrostatic_bulk_modulus_GPa": 150}, "structure": {"cell": {"a": 5.549, "b": 5.737, "c": 7.852, "alpha": 90.44, "beta": 90.44, "gamma": 91.84}, "sites": [["Ca", "1a", 0, 0, 0], ["Ca", "1a", 0.49, 0.3884, 0.4944], ["La", "1a", 0.4642, 0.4913, 0], ["La", "1a", 0.9483, 0.8971, 0.5006], ["Fe", "1a", 0.4726, 0.9445, 0.2471], ["Fe", "1a", 0.9724, 0.4453, 0.7486], ["W", "1a", 0.4714, 0.9479, 0.7497], ["W", "1a", 0.9774, 0.4418, 0.2506], ["O", "1a", 0.075, 0.4695, 0.4825], ["O", "1a", 0.1733, 0.7361, 0.1956], ["O", "1a", 0.1773, 0.746, 0.7977], ["O", "1a", 0.2634, 0.2462, 0.2027], ["O", "1a", 0.2739, 0.2251, 0.8046], ["O", "1a", 0.3798, 0.976, 0.5147], ["O", "1a", 0.5777, 0.9226, 0.9803], ["O", "1a", 0.6605, 0.6621, 0.6915], ["O", "1a", 0.6871, 0.6338, 0.2955], ["O", "1a", 0.7604, 0.1574, 0.6978], ["O", "1a", 0.7728, 0.1528, 0.2983], ["O", "1a", 0.8877, 0.4112, 0.0148]], "relaxed_in": "r²SCAN+U (U = 2.5 eV on Fe and 3 eV on W)", "starting_structure": "a calculated one from the Materials Project"}, "ground_state": {"method": "r²SCAN+U", "program": "dft", "energy_above_hull_meV_per_atom": 51, "band_gap_eV": 1.42, "band_gap_with_spin_orbit_eV": 1.38, "magnetic_order": "ferrimagnetic"}, "notes_on_the_results": {"notes": ["With 2% less and more volume (steps of 0.02 in ln V), and the shape and atoms relaxed, in the same magnetic order, the pressure changes by +3.17 and −2.84 GPa, which is a bulk modulus of 150 GPa. Each 1% of volume changes a by 0.31%, b by 0.28% and c by 0.42%, and the angles too.", "The r²SCAN+U gap changes by −31 meV when squeezed and by +34 meV when stretched, so dE/d ln V is 1.64 eV and dE/dP is −10.9 meV per GPa.", "The least direct gap changes by −44 meV when squeezed and by +45 meV when stretched, so its dE/d ln V is 2.24 eV and its dE/dP is −14.9 meV per GPa.", "The integral of the spin density's size, which is 0.48 μB per atom, changes by −0.25% when squeezed and by +0.26% when stretched, so d ln m/d ln V is 0.13.", "The remaining notes are on the crystal's structure and ground state.", "The lowest calculated mixture of competing phases rests on the fitted energy of Fe, with which that metal's compounds are usually off by 0.1 eV for each of its atoms, and seldom by over 0.3. Alloys and other metal-rich compounds of Fe are left out in r²SCAN+U, and one of them might lower the mixture.", "Its opposed Fe and W moments are equal, as in an antiferromagnet, and it counts as ferrimagnetic only because no symmetry relates their sites."]}, "run_times": {"this_property": ["r²SCAN+U relaxation in a fixed cell, 11 runs (20 atoms, 150 k-points, spin-polarised): from 2.2 min (4 steps) to 5.2 min (7 steps) on 16 vCPUs (AMD EPYC), summing to 43 min.", "r²SCAN+U single point with band energies, 3 runs (20 atoms, 150 k-points, spin-polarised): from 64 s (bands at 63 k-points) to 73 s (bands at 83 k-points) on 16 vCPUs (AMD EPYC), summing to 3.4 min.", "Together these used 12 vCPU-hours."]}}